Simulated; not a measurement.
{"formula": "SrMgPd2Al", "space_group": "I-4m2", "property": "optical response and colour of a metal", "method": {"name": "r²SCAN", "program": "dft", "known_error": "In our tests on 21 metals, its reflectance near 633 nm missed the measured one by 4 percentage points in the median, but by 19 to 28 in copper, TiN and AuAl₂, and in an earlier test by 38 in VN."}, "notes": ["The spectrum is that of independent particles, without local fields or spin–orbit coupling. The free electrons' damping isn't calculated, but taken as 0.1 eV. The transitions between bands are smeared by 0.1 eV, and their lifetimes, which would smooth peaks and dips, are left out.", "A reflectance is a flat surface's at normal incidence, and the colour is that of its mirror reflection in daylight. They and ε are means over polarisations. The film is free-standing and has that mean ε, and the sunlight is AM1.5G. The sphere is far smaller than the wavelength, and a value for a range is a mean over photon energy.", "The lowest plasmon is taken as the first energy at which ε₁ rises through zero with an ε₂ under 2, or under 5 if that zero is sharp. The strongest peak of energy loss can lie far higher. Over 8 eV ε₁ often grazes zero, so the plasmon can be many eV wide, and another zero could have counted. Its energy hasn't been tested against measurement."], "structure": {"cell": {"a": 4.283, "c": 11.442}, "sites": [["Sr", "2a", 0, 0, 0], ["Mg", "2c", 0, 0.5, 0.25], ["Pd", "4e", 0, 0, 0.3791], ["Al", "2d", 0, 0.5, 0.75]], "relaxed_in": "r²SCAN", "starting_structure": "a calculated one from the Alexandria database"}, "values": {"unscreened_plasma_energy_of_free_electrons_eV": 5.41, "least_unscreened_plasma_energy_over_polarisations_eV": 4.81, "polarisation_of_plasmon_and_onset": "across c", "lowest_plasmon_eV": 10.51, "interband_onset_eV": null, "reflectance_percent": {"450 nm": 52, "550 nm": 71, "633 nm": 77, "650 nm": 78}, "permittivity_at_633_nm": {"ε1": -14, "ε2": 8.9}, "interband_ε2": {"0.5 eV": 50, "0.75 eV": 46, "1 eV": 33, "1.25 eV": 31, "1.5 eV": 25, "2 eV": 8.0, "3 eV": 6.1, "5 eV": 3.1}, "plasmonic_quality_−ε1/ε2_at_633_nm": 1.6, "colour_CIELAB": {"L*": 87, "a*": -1, "b*": 16, "C*": 16}, "sunlight_absorbed_by_an_opaque_piece_percent": 28, "daylight_through_a_10_nm_film_percent": 43, "width_of_hyperbolic_range_eV": 0.0, "absorption_of_a_small_sphere_in_water_um2_per_um3": {"400 to 700 nm": 32, "700 to 1350 nm": 3.5}, "mean_interband_ε2_from_800_to_2500_nm": 37}, "ground_state": {"method": "r²SCAN", "program": "dft", "energy_above_hull_meV_per_atom": 45, "magnetic_order": "none"}, "notes_on_the_results": {"notes": ["The free electrons' plasma energy is 5.41 eV (5.7 across c and 4.8 along c). The plasmon is given for light polarised across c, where the crystal conducts best. That polarisation's ε₁ first rises through zero at 6.82 eV, but with an ε₂ of 2.1 that is too damped to count as a plasmon. With such a loss a zero counts only if its width is under a fifth of its energy, and this one's width is 2.75 eV. The lowest zero that is sharp, or has little loss, is the plasmon at 10.51 eV. By axis, the lowest plasmons are: none under 8 eV (a zero at 6.82 eV is too damped) across c and 6.88 eV along c.", "For light polarised across c, the ε₂ of the transitions between bands is already over 1 at 0.3 eV, the lowest energy that is looked at, so no onset is given. A clear window, in which it stays under 1 just above the plasmon, is looked for only where the plasmon lies under 5 eV.", "The absorption of a small sphere of it in water has no strong, clear peak between 0.5 and 5 eV, but rises to 129 μm² per μm³ by 5 eV. The sphere's plasmon needs ε₁ near −3.5 and a small ε₂."]}, "run_times": {"this_property": ["r²SCAN single point with independent-particle optics (5 atoms, 576 k-points, 78 bands, k·p interpolation between the k-points): 45 s on 4 vCPUs (AMD EPYC)."]}}